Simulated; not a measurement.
{"formula": "KNaS2O7", "space_group": "P-1", "property": "dielectric response", "method": {"name": "r²SCAN perturbation theory, at 0 K", "program": "dft", "known_error": "In our tests against measurements, in r²SCAN, electronic permittivities of main-group and closed-shell compounds were typically 4% too high (65 crystals), and static ones under 20 were 4% off (85, mostly measured at room temperature)."}, "notes": ["The indices and the reflectance, at normal incidence, hold well below the gap and above the vibrations, and the polarisability is by Clausius and Mossotti's relation. A single permittivity is a mean over directions, and the single index and the reflectance follow from the mean electronic permittivity. The principal indices are listed lowest first, and the birefringence is their spread.", "Tensors have x along a and y in the plane of a and b, and a Born tensor is that of the atom at its site's listed position, with a row for each direction of the field. An element's sites are numbered in the structure's order.", "The listed frequencies are harmonic, at Γ and transverse, with each degenerate set given once. Stability away from Γ wasn't calculated.", "The remaining notes are on the crystal's structure and ground state.", "The gap in r²SCAN is typically 20 to 30% too narrow, by our tests."], "values": {"static_permittivity": 6.04, "electronic_permittivity": 2.25, "ionic_permittivity": 3.79, "refractive_index": 1.5, "principal_refractive_indices": [1.481, 1.487, 1.529], "birefringence": 0.048, "reflectance_below_the_gap": 0.04, "electronic_polarisability_Å3_per_formula_unit": 10.7, "static_permittivity_tensor": [[5.96, -0.27, -0.01], [-0.27, 6.13, -0.34], [-0.01, -0.34, 6.01]], "electronic_permittivity_tensor": [[2.21, -0.01, 0], [-0.01, 2.2, 0.01], [0, 0.01, 2.34]], "born_charges_e": [{"site": "K", "mean": 1.26, "tensor": [[1.21, -0.03, -0.02], [-0.01, 1.26, 0.06], [-0.01, -0.03, 1.32]]}, {"site": "Na", "mean": 1.13, "tensor": [[1.29, -0.03, 0.01], [-0.01, 1.19, -0.04], [0, 0.02, 0.9]]}, {"site": "S1", "mean": 3.24, "tensor": [[3.17, -0.05, 0], [-0.07, 2.98, 0.24], [-0.05, -0.39, 3.58]]}, {"site": "S2", "mean": 3.3, "tensor": [[3.2, -0.02, 0.01], [-0.06, 2.97, -0.2], [0.06, 0.5, 3.72]]}, {"site": "O1", "mean": -1.26, "tensor": [[-1.59, 0.43, 0], [0.45, -1.24, -0.01], [0.12, -0.18, -0.96]]}, {"site": "O2", "mean": -1.25, "tensor": [[-1.52, 0.52, -0.04], [0.49, -1.3, 0.01], [-0.18, 0.2, -0.94]]}, {"site": "O3", "mean": -1.21, "tensor": [[-0.85, -0.07, -0.06], [-0.09, -1.48, -0.47], [-0.07, -0.52, -1.3]]}, {"site": "O4", "mean": -1.25, "tensor": [[-0.9, 0, 0], [-0.02, -1.38, 0.49], [0.01, 0.58, -1.47]]}, {"site": "O5", "mean": -1.55, "tensor": [[-0.78, 0.01, 0.01], [-0.01, -0.93, -0.12], [0, -0.17, -2.94]]}, {"site": "O6", "mean": -1.2, "tensor": [[-1.57, -0.38, 0], [-0.36, -1.07, 0.02], [-0.15, -0.15, -0.97]]}, {"site": "O7", "mean": -1.2, "tensor": [[-1.66, -0.39, 0.08], [-0.33, -0.99, 0.01], [0.26, 0.16, -0.94]]}], "infrared_active_frequencies_cm-1": [61, 77, 90, 98, 120, 126, 141, 152, 171, 201, 217, 269, 320, 327, 338, 461, 507, 543, 555, 565, 580, 641, 724, 739, 1044, 1092, 1233, 1248, 1281, 1300], "permittivity_that_each_adds": [0.13, 0.6, 0.3, 0.78, 0.26, 0.41, 0.14, 0.05, 0.2, 0.02, 0.02, 0.17, 0.0, 0.0, 0.01, 0.0, 0.02, 0.01, 0.01, 0.28, 0.03, 0.01, 0.05, 0.11, 0.02, 0.01, 0.02, 0.06, 0.02, 0.05], "other_optical_frequencies_cm-1": [55, 64, 71, 89, 97, 107, 113, 115, 128, 129, 151, 177, 199, 220, 271, 321, 328, 337, 457, 505, 540, 554, 568, 590, 642, 715, 751, 1043, 1099, 1233, 1268, 1278, 1311], "highest_polar_longitudinal_frequency_cm-1": 1354}, "structure": {"cell": {"a": 5.887, "b": 7.161, "c": 7.41, "alpha": 100.98, "beta": 90.63, "gamma": 95.45}, "sites": [["K", "2i", 0.2179, 0.2778, 0.4333], ["Na", "2i", 0.1952, 0.1516, 0.9003], ["S", "2i", 0.2808, 0.671, 0.9039], ["S", "2i", 0.2982, 0.7787, 0.3067], ["O", "2i", 0.1087, 0.8953, 0.3085], ["O", "2i", 0.1073, 0.8019, 0.8943], ["O", "2i", 0.2266, 0.4815, 0.7964], ["O", "2i", 0.2804, 0.6544, 0.4394], ["O", "2i", 0.2682, 0.6217, 0.1126], ["O", "2i", 0.4804, 0.1154, 0.6952], ["O", "2i", 0.4898, 0.2436, 0.1134]], "relaxed_in": "r²SCAN", "starting_structure": "a calculated one from the Materials Project"}, "ground_state": {"method": "r²SCAN", "program": "dft", "energy_above_hull_meV_per_atom": 0, "magnetic_order": "none"}, "notes_on_the_results": {"notes": ["Of the 3.79 that the ions add to the mean permittivity, 0.78 comes from the vibration at 98 cm⁻¹ (kinetic energy 50% O, 32% Na and 11% K), 0.60 from that at 77 cm⁻¹ (54% K and 41% O) and 0.41 from that at 126 cm⁻¹ (44% K, 34% O and 14% Na). The lowest vibration that adds 0.1 or more is at 61 cm⁻¹ (44% O, 28% K, 18% Na and 10% S), and adds 0.13. The polar vibrations' mean frequency, weighted by what each adds and taken over inverse squares, is 109 cm⁻¹.", "The lowest optical vibration's kinetic energy is 40% O, 27% K, 19% S and 14% Na, and the highest one's 54% O and 46% S.", "The structure's symmetry forbids piezoelectricity."]}, "run_times": {"this_property": ["r²SCAN DFPT Γ-point phonons, permittivity and Born charges with their ground state (22 atoms, 36 k-points, further k-points of its own for the field's response): 79 s on 16 vCPUs (AMD EPYC)."]}}